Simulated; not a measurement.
{"material": "amorphous SiO₂/largely crystalline HfO₂ with an oxide layer of 75% Rb and 25% Y", "family": "dipole layers between amorphous silica and largely crystalline hafnia", "design": {"dopant": "Rb", "codopant": "Y", "share": 25}, "added_cations_1e14_per_cm2": {"Rb": 5.44, "Y": 1.81}, "method": "Learned potentials made this structure. NEP89 quenched the two films, and PET-MAD relaxed them, and then, with every mass set to 25 u, melted the middle of the stack at 5000 K, held it at 3200 K for 4.5 ps, cooled it to 1400 K in 9 ps and then to 100 K, and relaxed it. r²SCAN at 500 eV (PAW, Γ point, dipole correction) then relaxed it for up to 12 steps, towards 0.12 eV/Å. Atoms tagged 0 stayed where the potentials put them, and those tagged 2 moved as one body. The undoped stacks' and crystalline oxides' values were calculated beforehand in the DFT code, with the same PAW files. A threshold shift is the vacuum step of a blank, which is the same stack with a layer of HfO₂, less this stack's.", "check_against_measurements": "This method missed its check: for six elements, differences between mean shifts were 0.32 V off, where 0.25 was allowed and predicting no change gives 0.44. That supports a large change's direction, and not its size. The other quantities are unchecked. No measured shift was compared for Rb. Measured with Y alone, in other stacks: −0.14 V for 0.1 nm of its oxide, and −0.22 V for 0.7 nm (Zheng et al., IEEE Transactions on Electron Devices, 2022).", "limits": "There is no silicon channel, gate metal or fixed charge, and the layer was put at the interface by hand. The potentials have no explicit long-range electrostatics. PET-MAD's energies favour large dipoles more than r²SCAN's do, so it probably exaggerates differences between layers. The slab's free faces can set its gap. The melt's height is fixed by an assumed volume for each oxide, which the added thickness mostly repeats.", "note": "This is one small glass. Its step scatters from glass to glass by 0.6 to 1.2 V, depending on the layer, so only the mean of many is a prediction. A state's shares are as the DFT code divides it among the atoms, and another division would give other shares.", "zero_of_the_shifts": "The blank only adds HfO₂ to HfO₂, which should shift nothing, yet its vacuum step lies 0.26 ± 0.05 V from that of the stack with no layer, for an unknown cause. So the zero of these shifts is unsure by about that much, and those from the blank were mostly more negative than the measured ones.", "threshold_shift_of_all_cells_V": {"mean": -1.668, "standard_error": 0.107, "cells": 122, "mean_from_the_stack_with_no_layer": -1.406}, "r2SCAN": {"vacuum_step_hafnia_less_silica_eV": -0.497, "slab_gap_eV": 3.828, "highest_filled_state_shares": {"O": 0.95, "Si": 0.04, "Hf": 0.0, "Y": 0.0, "Rb": 0.01}, "lowest_empty_state_shares": {"O": 0.59, "Si": 0.09, "Hf": 0.07, "Y": 0.02, "Rb": 0.22}, "threshold_shift_V": -1.888, "largest_force_left_eV_per_angstrom": 0.117, "dopants": {"Rb": {"effective_coordination_number": 5.12, "oxygen_bond_angstrom": 2.912, "share_of_its_oxygens_on_Si": 0.77, "share_of_its_oxygens_on_Hf": 0.38}, "Y": {"effective_coordination_number": 4.72, "oxygen_bond_angstrom": 2.207, "share_of_its_oxygens_on_Si": 0.2, "share_of_its_oxygens_on_Hf": 0.8}}, "Si_O_Si_bridges": 43, "oxygens_on_one_Si": 10, "O_O_bonds": 0}, "structure_from_the_learned_potentials": {"cell_angstrom": [10.5, 10.5, 30.0], "elements": "O Si Si Si O O O Si O O O Si Si O Si O Si Si Si O Si O O Si O O O Si Si O O O O O Si O O Si O O Si O O O O Si O O Si O O O O Si O Si O O O Si Si O O Si O O O O O O O O Hf O O Hf O O O O Hf O O Hf Hf O Hf O O O Hf O Hf O O O O O Hf O Hf O O O Hf O O Hf O O Hf Hf O O Hf O O O O Hf Hf O O O O Hf O Hf O O Hf O O O Hf O O O Hf O Hf O O Hf Y Y Rb O Rb O O O Rb Rb Rb O O Rb", "tags": "11100011111001000110111001011001110001011000001100101011000001110010000121212211121221122211111221212111221211112122221122111122221211222222112111111111111111", "positions_angstrom": [[4.211, 2.644, 12.771], [4.33, 4.001, 11.803], [6.455, 7.315, 9.467], [1.159, 3.825, 6.271], [6.919, 7.622, 6.287], [6.469, 1.469, 6.508], [10.194, 4.234, 10.247], [9.171, 3.587, 11.344], [9.647, 2.98, 15.011], [7.18, 0.118, 11.21], [3.053, 8.025, 10.807], [8.874, 3.632, 6.597], [10.361, 4.846, 8.772], [3.577, 3.656, 15.222], [3.841, 4.795, 6.075], [1.033, 4.197, 7.858], [7.846, 0.888, 7.186], [8.193, 0.963, 10.28], [3.25, 9.526, 10.464], [4.77, 3.497, 5.676], [7.033, 5.675, 11.894], [9.779, 0.601, 10.492], [2.237, 10.113, 18.594], [8.081, 8.376, 7.171], [1.217, 0.791, 8.508], [8.325, 4.729, 12.104], [1.856, 8.238, 7.689], [6.541, 7.99, 14.019], [0.563, 10.449, 9.713], [8.982, 2.022, 6.89], [10.392, 9.069, 9.141], [5.722, 4.742, 12.133], [6.015, 9.213, 13.019], [7.173, 6.844, 12.968], [2.26, 1.358, 7.405], [3.602, 4.779, 7.674], [3.718, 9.927, 8.899], [0.197, 3.53, 13.905], [2.317, 4.683, 5.483], [8.129, 2.537, 10.682], [3.043, 3.394, 13.742], [7.567, 8.204, 8.73], [1.594, 2.268, 6.257], [10.159, 4.002, 5.645], [4.715, 6.122, 5.754], [6.066, 3.047, 6.559], [3.09, 4.695, 12.661], [5.842, 8.36, 10.517], [0.318, 7.854, 8.164], [0.245, 6.421, 8.938], [1.764, 10.293, 10.784], [8.157, 9.908, 6.63], [2.094, 1.735, 20.915], [4.162, 3.597, 8.617], [10.062, 2.912, 12.483], [5.876, 9.653, 11.487], [7.372, 3.883, 6.035], [3.384, 2.216, 8.218], [7.768, 0.681, 8.771], [3.17, 9.232, 7.522], [5.41, 7.195, 6.763], [4.08, 3.876, 10.215], [7.08, 6.115, 10.345], [2.821, 8.797, 17.722], [5.585, 6.609, 8.278], [2.811, 0.039, 6.629], [4.423, 10.356, 11.32], [9.612, 7.793, 7.044], [8.996, 4.578, 7.919], [4.389, 8.449, 6.831], [5.712, 3.369, 8.131], [5.348, 7.443, 14.872], [4.316, 0.009, 24.089], [4.418, 8.99, 17.546], [5.788, 0.01, 22.704], [3.018, 10.456, 20.444], [3.023, 8.766, 24.461], [8.308, 7.008, 22.509], [4.962, 1.438, 16.907], [7.711, 1.804, 17.0], [9.733, 2.338, 16.909], [8.311, 3.509, 22.51], [7.148, 6.978, 18.858], [4.316, 3.51, 24.091], [6.9, 5.262, 22.995], [4.639, 6.762, 18.948], [0.583, 4.481, 19.251], [5.783, 7.01, 22.701], [0.217, 1.759, 24.512], [0.216, 8.761, 24.514], [6.156, 1.886, 18.386], [1.762, 5.445, 20.753], [8.38, 3.604, 20.428], [7.044, 8.764, 20.825], [7.422, 1.757, 20.686], [3.062, 0.01, 22.503], [5.464, 8.758, 24.517], [9.564, 8.774, 20.297], [9.568, 3.509, 24.092], [7.761, 8.66, 14.842], [1.649, 5.264, 22.99], [9.558, 0.602, 18.708], [2.343, 3.588, 18.843], [9.462, 8.701, 17.379], [1.653, 1.761, 22.988], [0.532, 7.013, 22.699], [4.364, 8.862, 20.418], [6.903, 1.76, 22.997], [2.271, 7.467, 18.49], [6.866, 10.271, 18.682], [5.737, 8.514, 19.069], [8.487, 7.168, 20.404], [5.788, 3.51, 22.704], [7.108, 5.27, 20.925], [1.652, 8.762, 22.987], [0.537, 0.011, 22.698], [0.214, 5.261, 24.514], [5.461, 5.261, 24.517], [1.939, 8.718, 20.943], [3.526, 3.2, 20.373], [9.566, 7.01, 24.091], [8.314, 0.004, 22.511], [4.401, 5.023, 20.713], [1.917, 9.015, 16.381], [4.832, 3.575, 18.542], [8.395, 10.389, 20.197], [3.06, 3.512, 22.507], [9.57, 0.007, 24.09], [8.274, 5.262, 24.465], [8.277, 1.762, 24.466], [0.359, 10.071, 17.432], [3.02, 5.266, 24.46], [10.352, 4.21, 17.437], [7.282, 3.724, 18.774], [6.901, 8.76, 22.994], [3.056, 7.019, 22.505], [0.535, 3.512, 22.699], [3.024, 1.763, 24.46], [4.313, 7.012, 24.09], [5.464, 1.76, 24.517], [3.067, 7.009, 20.349], [1.137, 1.61, 17.043], [8.274, 8.759, 24.467], [5.829, 5.216, 19.322], [3.12, 2.538, 17.083], [7.935, 9.945, 16.58], [9.365, 6.369, 15.888], [10.141, 2.944, 19.934], [3.934, 10.063, 14.649], [9.502, 5.492, 20.021], [4.495, 1.415, 19.898], [0.536, 5.057, 14.002], [10.292, 0.154, 13.337], [3.013, 6.378, 15.538], [1.144, 6.52, 11.75], [1.626, 2.618, 13.849], [9.752, 0.386, 15.947], [6.536, 3.344, 14.854]]}, "structure_after_r2SCAN": {"cell_angstrom": [10.5, 10.5, 30.0], "elements": "O Si Si Si O O O Si O O O Si Si O Si O Si Si Si O Si O O Si O O O Si Si O O O O O Si O O Si O O Si O O O O Si O O Si O O O O Si O Si O O O Si Si O O Si O O O O O O O O Hf O O Hf O O O O Hf O O Hf Hf O Hf O O O Hf O Hf O O O O O Hf O Hf O O O Hf O O Hf O O Hf Hf O O Hf O O O O Hf Hf O O O O Hf O Hf O O Hf O O O Hf O O O Hf O Hf O O Hf Y Y Rb O Rb O O O Rb Rb Rb O O Rb", "tags": "11100011111001000110111001011001110001011000001100101011000001110010000121212211121221122211111221212111221211112122221122111122221211222222112111111111111111", "positions_angstrom": [[4.365, 2.4, 12.577], [4.468, 3.848, 11.773], [6.487, 7.271, 9.471], [1.159, 3.825, 6.271], [6.919, 7.622, 6.287], [6.469, 1.469, 6.508], [10.273, 4.161, 10.224], [9.261, 3.524, 11.342], [9.947, 2.515, 15.008], [7.157, 0.121, 11.192], [3.01, 7.956, 10.691], [8.874, 3.632, 6.597], [10.361, 4.846, 8.772], [3.854, 3.105, 15.139], [3.841, 4.795, 6.075], [1.033, 4.197, 7.858], [7.846, 0.888, 7.186], [8.201, 0.947, 10.282], [3.26, 9.469, 10.45], [4.77, 3.497, 5.676], [7.119, 5.571, 11.848], [9.787, 0.576, 10.49], [2.66, 9.57, 18.56], [8.081, 8.376, 7.171], [1.217, 0.791, 8.508], [8.481, 4.728, 12.069], [1.856, 8.238, 7.689], [6.406, 7.784, 13.982], [0.576, 10.437, 9.712], [8.982, 2.022, 6.89], [10.392, 9.069, 9.141], [5.894, 4.523, 12.044], [6.218, 9.186, 13.053], [7.156, 6.738, 12.919], [2.26, 1.358, 7.405], [3.602, 4.779, 7.674], [3.718, 9.927, 8.899], [0.35, 3.255, 13.889], [2.317, 4.683, 5.483], [8.162, 2.522, 10.685], [3.257, 3.056, 13.668], [7.567, 8.204, 8.73], [1.594, 2.268, 6.257], [10.159, 4.002, 5.645], [4.715, 6.122, 5.754], [6.066, 3.047, 6.559], [3.302, 4.482, 12.76], [5.882, 8.282, 10.558], [0.318, 7.854, 8.164], [0.245, 6.421, 8.938], [1.789, 10.264, 10.772], [8.157, 9.908, 6.63], [2.556, 1.198, 20.873], [4.162, 3.597, 8.617], [10.11, 2.769, 12.462], [5.923, 9.577, 11.527], [7.372, 3.883, 6.035], [3.384, 2.216, 8.218], [7.768, 0.681, 8.771], [3.17, 9.232, 7.522], [5.41, 7.195, 6.763], [4.077, 3.881, 10.205], [7.137, 6.05, 10.3], [3.257, 8.259, 17.694], [5.585, 6.609, 8.278], [2.811, 0.039, 6.629], [4.43, 10.207, 11.38], [9.612, 7.793, 7.044], [8.996, 4.578, 7.919], [4.389, 8.449, 6.831], [5.712, 3.369, 8.131], [5.007, 7.274, 14.461], [4.821, -0.538, 24.051], [4.853, 8.465, 17.544], [6.294, -0.537, 22.666], [3.479, 9.923, 20.399], [3.529, 8.219, 24.423], [8.814, 6.461, 22.472], [5.413, 0.965, 16.834], [8.148, 1.307, 16.968], [10.19, 1.838, 16.924], [8.817, 2.962, 22.473], [7.617, 6.434, 18.802], [4.822, 2.962, 24.054], [7.406, 4.715, 22.957], [5.101, 6.235, 18.966], [1.056, 4.016, 19.124], [6.289, 6.463, 22.664], [0.722, 1.212, 24.474], [0.722, 8.213, 24.476], [6.592, 1.387, 18.337], [2.263, 4.884, 20.702], [8.876, 3.068, 20.38], [7.521, 8.22, 20.779], [7.938, 1.219, 20.651], [3.568, -0.537, 22.465], [5.969, 8.211, 24.479], [10.017, 8.224, 20.193], [10.074, 2.962, 24.054], [7.51, 8.217, 15.075], [2.155, 4.716, 22.952], [9.979, 0.035, 18.607], [2.794, 3.053, 18.811], [9.907, 8.162, 17.181], [2.159, 1.214, 22.95], [1.038, 6.465, 22.661], [4.84, 8.36, 20.388], [7.409, 1.212, 22.959], [2.726, 6.913, 18.452], [7.3, 9.758, 18.654], [6.185, 7.983, 19.033], [8.948, 6.621, 20.362], [6.294, 2.963, 22.667], [7.61, 4.731, 20.883], [2.158, 8.215, 22.949], [1.043, -0.536, 22.66], [0.72, 4.714, 24.476], [5.967, 4.714, 24.48], [2.413, 8.176, 20.898], [3.978, 2.676, 20.343], [10.071, 6.463, 24.053], [8.82, -0.544, 22.473], [4.911, 4.458, 20.71], [2.353, 8.477, 16.354], [5.284, 3.063, 18.499], [8.846, 9.842, 20.15], [3.566, 2.965, 22.469], [10.076, -0.54, 24.053], [8.78, 4.715, 24.427], [8.782, 1.215, 24.428], [0.793, 9.532, 17.324], [3.526, 4.718, 24.423], [10.914, 3.75, 17.282], [7.75, 3.199, 18.752], [7.407, 8.213, 22.957], [3.562, 6.472, 22.467], [1.041, 2.965, 22.661], [3.53, 1.215, 24.422], [4.818, 6.464, 24.052], [5.97, 1.212, 24.479], [3.521, 6.484, 20.32], [1.593, 1.084, 16.951], [8.78, 8.212, 24.43], [6.292, 4.681, 19.31], [3.558, 2.042, 17.056], [8.34, 9.493, 16.583], [9.281, 5.766, 16.024], [10.574, 2.424, 19.638], [3.996, 9.822, 14.649], [9.997, 4.956, 19.997], [4.947, 0.894, 19.839], [0.616, 4.789, 14.035], [10.66, -0.009, 13.244], [2.952, 5.885, 15.457], [1.348, 6.288, 11.803], [1.787, 2.384, 13.676], [10.177, -0.08, 15.87], [6.856, 2.258, 14.561]]}, "run_times": ["melt and quench of 2 cells with the learned potential PET-MAD, 64 runs (158 atoms): 3,027 to 5,849 s each on 4 vCPUs (AMD EPYC).", "r²SCAN relaxation, 123 runs (158 atoms): 144 to 1,060 s each on 16 vCPUs (AMD EPYC, Intel Xeon).", "HSE06 single point, 4 runs (158 atoms): 428 to 952 s each on 16 vCPUs (AMD EPYC, Intel Xeon)."]}